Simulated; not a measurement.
{"material": "amorphous Lu₀.₆Ta₀.₄O₁.₉ on monolayer WSe₂", "family": "amorphous insulators on monolayer channels", "design": {"channel": "WSe2", "host": "Lu", "guest": "Ta", "share": 0.4, "nitrogen": 0}, "what": "one periodic stack of amorphous Lu₀.₆Ta₀.₄O₁.₉ and monolayer WSe₂, with two interfaces", "formula": "Lu24Ta16W12H8O80Se24", "method": "A stack is periodic, with one perfect trigonal prismatic sheet of 12 formula units between the two faces of a film of the insulator. The film was melted and quenched alone by the learned potential PET-MAD, with every mass set to 25 u, and four hydrogens on each face, which extra anions balance (two H₂O in an oxide). Restraints kept it within 21 Å, the anions apart, and each hydrogen on an anion near its face. That potential, with D3's dispersion, laid the sheet on the film and set the stack's height. Then r²SCAN+rVV10 relaxed its atoms for up to about eight steps at Γ, and r²SCAN at one other k-point lined up the sheet and the film's middle by the potentials at their atoms. The insulator's edges are medians over 6 cells of the glass alone, which PET-MAD quenched and r²SCAN relaxed. They are from PBE0 with 1/ε∞ of exact exchange, in one snapshot of PET-MAD's zero-point and 300 K vibrations. The sheet is cut from the 2H crystal, as r²SCAN+rVV10 relaxes that. Its edges are the free sheet's in HSE06, each moved as spin–orbit coupling moves r²SCAN's. The code is our DFT code, but for the crystal, the spin–orbit shifts and the glass's ε∞, which are VASP's.", "check_against_measurements": {"summary": "This method failed its check, against 20 barriers for holes by photoemission on MoS₂ and WS₂ of one or more layers. A change of insulator was 1.31 eV off (root mean square), where 0.5 was allowed and predicting no change gives 1.28. The values were 1.0 eV off, and the worst, one each of TiO₂ and ZnO, 2.5 eV. Three changes of channel on silica were 0.95 eV off, against 0.57. Six conduction edges by internal photoemission were from 0.4 eV too low to 1.4 eV too high. These figures are from before hydrogen was tethered to the anions in the melt. The channel's gap, which the barrier for electrons subtracts, is unchecked, as are the density, the permittivity and the bonds.", "properties": {}}, "caveats": ["The barriers rest on the dipoles of the film's faces, which the potential and the assumed amount of hydrogen set, and the standard errors leave that out. The potential feels no long-range field, and nothing keeps a film unpolarised. So a stack's barriers are for the film's middle, between faces whose own can differ by 2 eV. An insulator that is grown on a sheet may meet it quite differently, and its screening of the sheet's gap isn't included.", "A stack has a gap if r²SCAN gives it over 0.3 eV at its one k-point. The others are averaged in, and the mean is unsound if they are the majority.", "By our own rule, a cell is partly crystallised if its cations' strongest Bragg peak is over half a perfect crystal's. Glassy ones have 0.15 to 0.4 of it, and some lie between.", "The hybrid's gaps of these glasses can miss those of real films by about 2 eV either way. Silica's is 9.9 eV against a measured 8.9 (Afanas'ev and Stesmans, 2000).", "The quick quench leaves defects in some films, such as molecules of water, or silicon with under four anions."], "this_stack": {"electron_barrier_ev": 1.587, "hole_barrier_ev": 2.594, "r2scan_gap_at_one_k_point_ev": 2.291}, "mean_of_all_stacks": {"electron_barrier_ev": 1.62, "hole_barrier_ev": 2.561, "percent_with_a_gap": 100.0}, "partly_crystallised": false, "strongest_bragg_peak_of_the_cations": 0.21, "closest_pair_across_without_hydrogen": {"atoms": "Se–O", "angstrom": 3.02}, "hydrogens_on_no_anion": 0, "oxygens_with_two_or_more_hydrogens": 0, "quench_ps": 15.3, "structure_from_learned_potential": {"lattice_angstrom": [[11.424, 0.0, 0.0], [-5.712, 9.894, 0.0], [0.0, 0.0, 24.678]], "sites_fractional": [["W", 0.1809, 0.6787, 0.0716], ["Se", 0.8492, 0.3465, 0.0041], ["Se", 0.8506, 0.348, 0.1381], ["W", 0.3475, 0.011, 0.0716], ["Se", 0.0148, 0.6794, 0.0042], ["Se", 0.0148, 0.6786, 0.1394], ["W", 0.1806, 0.1786, 0.0721], ["Se", 0.8484, 0.8457, 0.0044], ["Se", 0.8482, 0.8463, 0.1401], ["W", 0.3479, 0.5132, 0.0716], ["Se", 0.0153, 0.1789, 0.0043], ["Se", 0.0154, 0.1794, 0.1399], ["W", 0.5148, 0.8461, 0.0716], ["Se", 0.1817, 0.5128, 0.004], ["Se", 0.1822, 0.5131, 0.1393], ["W", 0.5159, 0.3467, 0.0718], ["Se", 0.1798, 0.0105, 0.0053], ["Se", 0.1819, 0.0122, 0.1388], ["W", 0.6826, 0.6796, 0.0718], ["Se", 0.3481, 0.3458, 0.0053], ["Se", 0.3485, 0.3464, 0.139], ["W", 0.8498, 0.0131, 0.072], ["Se", 0.5156, 0.6795, 0.0043], ["Se", 0.515, 0.6796, 0.1382], ["W", 0.6835, 0.1803, 0.0716], ["Se", 0.348, 0.8453, 0.0041], ["Se", 0.3477, 0.8452, 0.1388], ["W", 0.8486, 0.5135, 0.0715], ["Se", 0.5161, 0.179, 0.0051], ["Se", 0.5146, 0.1788, 0.1385], ["W", 0.0137, 0.8447, 0.0723], ["Se", 0.6816, 0.5126, 0.0043], ["Se", 0.6816, 0.5127, 0.1391], ["W", 0.0162, 0.3461, 0.0716], ["Se", 0.6826, 0.0127, 0.0043], ["Se", 0.6825, 0.0134, 0.1386], ["O", 0.017, 0.1682, 0.5741], ["O", 0.3273, 0.1091, 0.487], ["O", 0.7091, 0.1628, 0.8698], ["Lu", 0.6629, 0.7314, 0.5483], ["O", 0.4923, 0.3948, 0.4881], ["O", 0.1887, 0.933, 0.6984], ["O", 0.5559, 0.7836, 0.6123], ["O", 0.4321, 0.2608, 0.6807], ["Ta", 0.8211, 0.0735, 0.3924], ["Ta", 0.4807, 0.4151, 0.6159], ["O", 0.8715, 0.4031, 0.7897], ["O", 0.7754, 0.9717, 0.319], ["Ta", 0.8399, 0.5461, 0.7469], ["O", 0.8261, 0.6613, 0.5375], ["Ta", 0.836, 0.0674, 0.5977], ["O", 0.7251, 0.2346, 0.2511], ["O", 0.1575, 0.4552, 0.3773], ["Lu", 0.3407, 0.6023, 0.6183], ["O", 0.1581, 0.9978, 0.5906], ["O", 0.1391, 0.5263, 0.6543], ["Lu", 0.2119, 0.6784, 0.3723], ["O", 0.0226, 0.9573, 0.5003], ["Ta", 0.994, 0.1309, 0.7182], ["O", 0.9593, 0.8023, 0.3357], ["O", 0.8538, 0.6696, 0.8023], ["O", 0.0034, 0.5821, 0.3485], ["Lu", 0.4801, 0.4489, 0.321], ["O", 0.4152, 0.0434, 0.6353], ["Lu", 0.0348, 0.8448, 0.7649], ["O", 0.6176, 0.1644, 0.7496], ["O", 0.4847, 0.2819, 0.2771], ["O", 0.4811, 0.2729, 0.3826], ["O", 0.6511, 0.0522, 0.6398], ["O", 0.3851, 0.4668, 0.3926], ["O", 0.4911, 0.9621, 0.5398], ["O", 0.6684, 0.3021, 0.4959], ["Lu", 0.6446, 0.277, 0.33], ["O", 0.6482, 0.726, 0.7541], ["Lu", 0.0148, 0.3673, 0.5894], ["O", 0.5764, 0.6838, 0.4714], ["O", 0.3254, 0.2526, 0.5898], ["Lu", 0.7284, 0.7763, 0.6751], ["O", 0.8806, 0.6776, 0.4293], ["Lu", 0.324, 0.3384, 0.7391], ["O", 0.8479, 0.6777, 0.6964], ["O", 0.3785, 0.7953, 0.6725], ["Lu", 0.0249, 0.4203, 0.7214], ["O", 0.2731, 0.7421, 0.5795], ["O", 0.2034, 0.2926, 0.4606], ["O", 0.4351, 0.5531, 0.2621], ["O", 0.2299, 0.8734, 0.3965], ["O", 0.6197, 0.3652, 0.6062], ["O", 0.8128, 0.2114, 0.5697], ["O", 0.1597, 0.156, 0.6848], ["Lu", 0.1773, 0.156, 0.5248], ["O", 0.7358, 0.9608, 0.54], ["O", 0.0228, 0.5243, 0.4577], ["Ta", 0.3112, 0.0693, 0.8403], ["O", 0.0195, 0.7352, 0.615], ["Ta", 0.4845, 0.9129, 0.6135], ["O", 0.8733, 0.2109, 0.4479], ["Ta", 0.1982, 0.3091, 0.3822], ["O", 0.4426, 0.0155, 0.8297], ["Lu", 0.172, 0.7382, 0.6646], ["O", 0.7729, 0.4265, 0.396], ["Ta", 0.6216, 0.591, 0.801], ["Ta", 0.148, 0.6291, 0.5159], ["O", 0.6752, 0.6122, 0.3528], ["O", 0.7634, 0.4898, 0.2892], ["O", 0.864, 0.1549, 0.7704], ["Lu", 0.6417, 0.0338, 0.2829], ["Lu", 0.8302, 0.5064, 0.4816], ["Lu", 0.6126, 0.2212, 0.6645], ["O", 0.1516, 0.0785, 0.3818], ["O", 0.6601, 0.9578, 0.4278], ["O", 0.2722, 0.2792, 0.3196], ["Lu", 0.3845, 0.5, 0.4784], ["O", 0.3116, 0.1689, 0.7846], ["Lu", 0.05, 0.8849, 0.4229], ["Ta", 0.4195, 0.7026, 0.28], ["O", 0.8604, 0.866, 0.5957], ["Ta", 0.8526, 0.6174, 0.3554], ["O", 0.3955, 0.4735, 0.6696], ["Ta", 0.7567, 0.2163, 0.7969], ["O", 0.9534, 0.2519, 0.6666], ["O", 0.8198, 0.419, 0.6842], ["O", 0.6479, 0.4552, 0.7628], ["O", 0.8786, 0.938, 0.4033], ["O", 0.1128, 0.7845, 0.5077], ["O", 0.2884, 0.7042, 0.4635], ["O", 0.8438, 0.9979, 0.6723], ["O", 0.438, 0.4834, 0.8001], ["Lu", 0.6825, 0.1093, 0.4954], ["O", 0.2499, 0.68, 0.2868], ["O", 0.5292, 0.8531, 0.239], ["Lu", 0.6496, 0.767, 0.3958], ["O", 0.4703, 0.7443, 0.3524], ["Lu", 0.9918, 0.0041, 0.3204], ["O", 0.3451, 0.1722, 0.9028], ["O", 0.4908, 0.0632, 0.3169], ["Ta", 0.4992, 0.2472, 0.4586], ["O", 0.7705, 0.1926, 0.3505], ["O", 0.4472, 0.5286, 0.5656], ["Lu", 0.8188, 0.5503, 0.6162], ["Lu", 0.3218, 0.0966, 0.3303], ["Lu", 0.3442, 0.9255, 0.4727], ["O", 0.6544, 0.6012, 0.6233], ["O", 0.9725, 0.9859, 0.7598], ["O", 0.0077, 0.198, 0.3574], ["O", 0.5203, 0.088, 0.4415], ["O", 0.1578, 0.0165, 0.2699], ["O", 0.0428, 0.6374, 0.7374], ["O", 0.1478, 0.9141, 0.837], ["Ta", 0.9913, 0.8331, 0.5586], ["Lu", 0.9453, 0.3819, 0.3879], ["O", 0.9588, 0.5112, 0.5582], ["O", 0.1988, 0.4964, 0.5434], ["Ta", 0.2716, 0.0877, 0.6506], ["O", 0.6533, 0.6428, 0.8757], ["O", 0.1234, 0.3133, 0.7504], ["H", 0.1394, 0.9398, 0.2478], ["H", 0.8214, 0.4771, 0.2645], ["H", 0.4896, 0.2719, 0.2387], ["H", 0.7015, 0.2546, 0.2164], ["H", 0.6219, 0.0976, 0.884], ["H", 0.4823, 0.0252, 0.794], ["H", 0.7443, 0.6925, 0.8893], ["H", 0.3426, 0.2412, 0.9248]]}, "structure_after_r2scan": {"lattice_angstrom": [[11.424, 0.0, 0.0], [-5.712, 9.894, 0.0], [0.0, 0.0, 24.678]], "sites_fractional": [["W", 0.2234, 0.7121, 0.069], ["Se", 0.891, 0.3791, 0.0019], ["Se", 0.8929, 0.3805, 0.1373], ["W", 0.3889, 0.0442, 0.0688], ["Se", 0.0562, 0.7122, 0.0018], ["Se", 0.0574, 0.7119, 0.1374], ["W", 0.2237, 0.2118, 0.0697], ["Se", 0.8899, 0.8787, 0.0023], ["Se", 0.8897, 0.8781, 0.1378], ["W", 0.3907, 0.5455, 0.0692], ["Se", 0.0566, 0.2115, 0.0022], ["Se", 0.0578, 0.2126, 0.1376], ["W", 0.5565, 0.8786, 0.0698], ["Se", 0.2238, 0.5453, 0.0015], ["Se", 0.2248, 0.5464, 0.1371], ["W", 0.5571, 0.3794, 0.0694], ["Se", 0.2211, 0.0438, 0.002], ["Se", 0.224, 0.0453, 0.1373], ["W", 0.7231, 0.7117, 0.0697], ["Se", 0.3902, 0.378, 0.0016], ["Se", 0.3907, 0.3793, 0.1372], ["W", 0.8904, 0.0455, 0.0701], ["Se", 0.5572, 0.7127, 0.0017], ["Se", 0.5565, 0.7115, 0.1371], ["W", 0.7257, 0.213, 0.0701], ["Se", 0.3905, 0.8786, 0.0011], ["Se", 0.3889, 0.8786, 0.1367], ["W", 0.8904, 0.5455, 0.0697], ["Se", 0.5595, 0.2124, 0.0026], ["Se", 0.5551, 0.2112, 0.1361], ["W", 0.0563, 0.8783, 0.0699], ["Se", 0.7243, 0.5458, 0.002], ["Se", 0.7231, 0.5449, 0.1376], ["W", 0.0578, 0.3792, 0.0695], ["Se", 0.7242, 0.0457, 0.0025], ["Se", 0.7234, 0.0454, 0.1378], ["O", 0.9901, 0.1701, 0.579], ["O", 0.3133, 0.1073, 0.495], ["O", 0.6806, 0.1645, 0.8653], ["Lu", 0.6429, 0.721, 0.5539], ["O", 0.5353, 0.4046, 0.4764], ["O", 0.1779, 0.922, 0.6994], ["O", 0.5016, 0.7588, 0.596], ["O", 0.4181, 0.2564, 0.6834], ["Ta", 0.8078, 0.0655, 0.383], ["Ta", 0.4663, 0.4062, 0.6228], ["O", 0.8698, 0.3767, 0.7864], ["O", 0.8062, 0.0082, 0.3053], ["Ta", 0.83, 0.5185, 0.7484], ["O", 0.803, 0.654, 0.5398], ["Ta", 0.8053, 0.0528, 0.5987], ["O", 0.7332, 0.2629, 0.2465], ["O", 0.1387, 0.4468, 0.3893], ["Lu", 0.3172, 0.5818, 0.618], ["O", 0.1378, 0.9921, 0.5928], ["O", 0.1289, 0.5184, 0.6627], ["Lu", 0.1896, 0.663, 0.3816], ["O", 0.0029, 0.9578, 0.502], ["Ta", 0.9805, 0.1186, 0.7249], ["O", 0.9491, 0.8005, 0.3317], ["O", 0.8428, 0.6459, 0.8047], ["O", 0.9912, 0.5757, 0.3544], ["Lu", 0.4479, 0.4559, 0.3094], ["O", 0.4053, 0.0429, 0.6342], ["Lu", 0.0244, 0.8191, 0.7679], ["O", 0.6292, 0.1505, 0.7385], ["O", 0.499, 0.3205, 0.2681], ["O", 0.4543, 0.2372, 0.3814], ["O", 0.6209, 0.0089, 0.6395], ["O", 0.3784, 0.4612, 0.3903], ["O", 0.469, 0.9566, 0.5384], ["O", 0.65, 0.2613, 0.4866], ["Lu", 0.631, 0.2869, 0.3232], ["O", 0.6436, 0.7073, 0.7576], ["Lu", 0.9871, 0.3597, 0.6058], ["O", 0.5795, 0.6783, 0.4732], ["O", 0.3091, 0.2432, 0.5944], ["Lu", 0.7612, 0.7884, 0.6871], ["O", 0.8351, 0.6754, 0.4238], ["Lu", 0.317, 0.3257, 0.7434], ["O", 0.8472, 0.6606, 0.7008], ["O", 0.3515, 0.7772, 0.6722], ["Lu", 0.0559, 0.4286, 0.7377], ["O", 0.2392, 0.74, 0.58], ["O", 0.2141, 0.2895, 0.4644], ["O", 0.3935, 0.5599, 0.2533], ["O", 0.2028, 0.8593, 0.4032], ["O", 0.6048, 0.361, 0.6045], ["O", 0.7796, 0.2076, 0.5885], ["O", 0.1443, 0.1447, 0.6898], ["Lu", 0.1537, 0.1537, 0.5314], ["O", 0.7167, 0.9536, 0.5377], ["O", 0.9687, 0.5038, 0.4673], ["Ta", 0.3148, 0.042, 0.8315], ["O", 0.9971, 0.7387, 0.6184], ["Ta", 0.4467, 0.89, 0.6115], ["O", 0.846, 0.1846, 0.4457], ["Ta", 0.1903, 0.3052, 0.3855], ["O", 0.42, 0.9754, 0.8003], ["Lu", 0.1463, 0.7222, 0.6651], ["O", 0.7529, 0.4239, 0.3913], ["Ta", 0.6208, 0.5753, 0.805], ["Ta", 0.1034, 0.6021, 0.5221], ["O", 0.659, 0.586, 0.3405], ["O", 0.7841, 0.4955, 0.2816], ["O", 0.849, 0.1101, 0.7843], ["Lu", 0.6634, 0.0602, 0.2713], ["Lu", 0.7633, 0.4921, 0.4754], ["Lu", 0.6258, 0.2067, 0.6514], ["O", 0.1514, 0.0757, 0.3849], ["O", 0.6462, 0.9374, 0.4165], ["O", 0.2418, 0.284, 0.3157], ["Lu", 0.4045, 0.4847, 0.4755], ["O", 0.2966, 0.1521, 0.7861], ["Lu", 0.0224, 0.8788, 0.4246], ["Ta", 0.4249, 0.7241, 0.2808], ["O", 0.8368, 0.8625, 0.5981], ["Ta", 0.8424, 0.6139, 0.3479], ["O", 0.3674, 0.4605, 0.6728], ["Ta", 0.7462, 0.1899, 0.7943], ["O", 0.9494, 0.2574, 0.6873], ["O", 0.8022, 0.4102, 0.6821], ["O", 0.6423, 0.4327, 0.7687], ["O", 0.8712, 0.9341, 0.3957], ["O", 0.0747, 0.7716, 0.5095], ["O", 0.248, 0.6883, 0.4696], ["O", 0.8335, 0.0056, 0.6731], ["O", 0.4363, 0.4664, 0.8044], ["Lu", 0.6462, 0.0659, 0.4841], ["O", 0.2723, 0.7284, 0.3037], ["O", 0.5362, 0.8679, 0.2366], ["Lu", 0.6685, 0.7477, 0.3976], ["O", 0.5116, 0.7294, 0.3437], ["Lu", 0.0158, 0.0244, 0.3182], ["O", 0.3987, 0.1459, 0.8949], ["O", 0.4981, 0.0697, 0.3075], ["Ta", 0.4771, 0.2173, 0.4566], ["O", 0.7577, 0.194, 0.3477], ["O", 0.4319, 0.5034, 0.5651], ["Lu", 0.7998, 0.5478, 0.6194], ["Lu", 0.318, 0.0318, 0.3487], ["Lu", 0.2985, 0.9018, 0.4867], ["O", 0.6352, 0.5999, 0.6339], ["O", 0.938, 0.9376, 0.7467], ["O", 0.0021, 0.1959, 0.3643], ["O", 0.4673, 0.044, 0.4368], ["O", 0.1845, 0.0095, 0.2792], ["O", 0.0379, 0.6249, 0.7444], ["O", 0.1438, 0.8983, 0.8384], ["Ta", 0.9708, 0.8283, 0.5599], ["Lu", 0.9195, 0.3694, 0.3963], ["O", 0.9442, 0.5085, 0.5732], ["O", 0.1614, 0.4814, 0.5521], ["Ta", 0.2598, 0.0811, 0.6525], ["O", 0.6482, 0.6284, 0.8797], ["O", 0.117, 0.2898, 0.7645], ["H", 0.1607, 0.9322, 0.2565], ["H", 0.8379, 0.4636, 0.2636], ["H", 0.429, 0.2432, 0.2492], ["H", 0.6897, 0.2913, 0.2207], ["H", 0.6141, 0.1563, 0.8915], ["H", 0.4772, 0.0127, 0.7682], ["H", 0.7386, 0.6809, 0.8938], ["H", 0.3926, 0.221, 0.9096]]}, "definitions": "The barrier for holes is the channel's valence edge less the insulator's, and that for electrons is the insulator's conduction edge less the channel's. By our own rule, the glass's valence edge passes over one filled level for every 20 anions, which in oxides usually puts it 0.2 to 0.7 eV under the highest, and with nitrogen can put it further. Its conduction edge passes over up to as many empty levels that are spread over fewer than ten atoms.", "run_times": ["r²SCAN and HSE06 on the channel in our DFT code, 2 runs (3 to 12 atoms): 24 to 45 s each on 16 vCPUs (AMD EPYC, Intel Xeon).", "melt, quench and vibrations of the glass with PET-MAD, 6 runs (99 atoms): 1,550 to 3,095 s each on 4 vCPUs (AMD EPYC).", "r²SCAN relaxation of the glass in our DFT code, 6 runs (99 atoms): 196 to 558 s each on 16 vCPUs (AMD EPYC, Intel Xeon).", "levels of the glass in our DFT code, once with HSE06 and twice with dielectric-dependent PBE0, 6 runs (99 atoms): 344 to 641 s each on 16 vCPUs (AMD EPYC).", "melt and quench of the film with PET-MAD, 16 runs (128 atoms): 2,063 to 2,522 s each on 4 vCPUs (AMD EPYC).", "relaxation of the sheet on the film with PET-MAD and D3, 16 runs (164 atoms): 469 to 928 s each on 4 vCPUs (AMD EPYC).", "r²SCAN+rVV10 relaxation of the stack in our DFT code, 16 runs (164 atoms): 103 to 261 s each on 16 vCPUs (AMD EPYC)."]}